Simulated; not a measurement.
{"formula": "La2Au2Sn", "space_group": "Immm", "property": "plasma frequency and Fermi velocity", "method": {"name": "r²SCAN", "program": "The DFT code and BoltzTraP2 26.3.1", "known_error": "In our tests on 28 metals, its plasma frequencies missed the measured ones by 13% in the median and were mostly too high, most of all in the magnets Fe and FeSn, at 1.7 and 2.6 times the measured."}, "notes": ["BoltzTraP2 interpolated the bands from 1718 irreducible k-points. The sums over the Fermi surface are at 300 K, without spin–orbit coupling. The plasma frequency is Drude's, unscreened. All electrons are taken to have one mean free path λ, which isn't calculated. Correlations that make electrons heavier are left out."], "values": {"plasma_frequency_eV": 3.78, "rms_fermi_velocity_1e5_m_per_s": 4.32, "resistivity_times_mean_free_path_1e-16_ohm_m2": 16.5, "lowest_plasma_frequency_eV": 3.37, "highest_plasma_frequency_eV": 4.05, "resistivity_times_mean_free_path_along_best_axis_1e-16_ohm_m2": 13.3, "resistivity_times_mean_free_path_along_worst_axis_1e-16_ohm_m2": 20.6}, "structure": {"cell": {"a": 4.561, "b": 6.563, "c": 8.839}, "sites": [["La", "4i", 0, 0, 0.2942], ["Au", "4g", 0, 0.2858, 0], ["Sn", "2b", 0, 0.5, 0.5]], "relaxed_in": "r²SCAN", "starting_structure": "a calculated one from the Alexandria database"}, "ground_state": {"method": "r²SCAN", "program": "dft", "energy_above_hull_meV_per_atom": 52, "magnetic_order": "none"}, "notes_on_the_results": {"notes": ["The plasma frequency is 4.05 eV along a, 3.88 along b and 3.37 along c, with a root mean square of 3.78. On their own k-mesh, these sums have 0.77 states per eV and atom at the Fermi level.", "The resistivity times λ is 13.3 × 10⁻¹⁶ Ω m² along a, 17.1 along b and 20.6 along c, with a harmonic mean of 16.5.", "The remaining notes are on the crystal's structure and ground state.", "Another structure of this formula, one built by analogy in space group P4/mbm, lies 44 meV per atom below the crystal."]}, "run_times": {"this_property": ["r²SCAN single point with band energies, 2 runs (5 atoms, 360 k-points): 15 s (bands at 102 k-points) and 49 s (bands at 268 k-points) on 4 vCPUs (Intel Xeon).", "r²SCAN single point with band energies, 5 runs (5 atoms, 360 k-points): from 8 s to 15 s (both of those: bands at 320 k-points) on 16 vCPUs, summing to 62 s.", "BoltzTraP2, band interpolation and Boltzmann transport, 4 runs (5 atoms, 4 bands): from 7 s (102 irreducible k-points) to 23 s (1,718 irreducible k-points) on 4 vCPUs (AMD EPYC), summing to 48 s.", "Together these used 24 vCPU-minutes."]}}